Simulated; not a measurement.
{"formula": "Ca2Cr2O7", "space_group": "C2/m", "property": "Bader charges", "method": {"name": "r²SCAN+U (U = 1 eV on Cr), with Bader's analysis of the density", "program": "our DFT code", "known_error": "In our tests on over 100 crystals, our DFT code's and VASP's mean charges of an element differed by 0.01 e in the median, and by about 0.3 e at most, in perchlorates, where our DFT code's match a calculation with all the electrons."}, "notes": ["Sites are numbered by element in the order of the structure's list, and are given only where an element's atoms differ by 0.05 e or more.", "A Bader charge is not an oxidation state: in a salt it's usually smaller, and in an alloy it also counts how the atoms share the space.", "Our own script averages the atoms' charges, and gives any maximum of the density on a bond between two like atoms of a non-metal or metalloid to those atoms.", "The remaining notes are on the crystal's structure and ground state.", "r²SCAN+U can choose the wrong magnetic order, or give one to a crystal that really has none."], "caution": "The crystal's structure or ground state is in some doubt; see the notes after the results.", "structure": {"cell": {"a": 7.112, "b": 9.314, "c": 4.917, "beta": 101.72}, "sites": [["Ca", "4g", 0, 0.3068, 0], ["Cr", "4i", 0.2229, 0, 0.4102], ["O", "2c", 0, 0, 0.5], ["O", "4i", 0.3817, 0, 0.7135], ["O", "8j", 0.2365, 0.1493, 0.2227]], "relaxed_in": "r²SCAN+U (U = 1 eV on Cr)", "starting_structure": "a calculated one from the Alexandria database"}, "values": {"mean_charges_e": {"Ca": 1.65, "Cr": 2.13, "O": -1.08}, "charges_of_unlike_sites_e": {"O1": -1.01, "O2": -1.09, "O3": -1.09}, "mean_basin_volumes_Å3": {"Ca": 12.5, "Cr": 7.6, "O": 17.0}}, "ground_state": {"method": "r²SCAN+U", "program": "our DFT code", "energy_above_hull_meV_per_atom": 91, "magnetic_order": "antiferromagnetic"}, "notes_on_the_results": {"notes": ["The remaining notes are on the crystal's structure and ground state.", "Another structure of this formula, one built by analogy with a form of Ca₂V₂O₇, in space group P-1, lies 36 meV per atom below the crystal.", "In its magnetic order, a distortion shifts atoms by up to 0.01 Å, which is averaged out in the structure that is given.", "In our tests on oxides of tetravalent or pentavalent Cr, so narrow a gap in r²SCAN with a U was typically a quarter of HSE06's. So it may be several times too narrow, though the only one that we could set against measurement was too wide."]}, "run_times": {"this_property": ["Our DFT code, r²SCAN+U single point with Bader charges (22 atoms, 160 k-points, spin-polarised): 66 s on 16 vCPUs (AMD EPYC)."]}}